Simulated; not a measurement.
{"formula": "BiSc2TaO8", "space_group": "Cmmm", "property": "elastic stiffness", "method": {"name": "r²SCAN, from the stresses under strains of about 1% with the atoms relaxed, at 0 K", "program": "dft", "known_error": "In our tests of r²SCAN on semiconductors and insulators without moments, the bulk modulus was typically 6% from the measured one (167 crystals), and the shear modulus 4%, mostly too high (57)."}, "notes": ["The constants are the independent ones, in Voigt's notation, with x along a and y in the plane of a and b.", "The first three moduli are a polycrystal's, as Hill's means of Reuss's and Voigt's bounds, and they give the sound speeds and the Debye temperature. The hydrostatic bulk modulus is a single crystal's, in the limit of zero pressure. The minimum conductivity is Cahill's estimate of what vibrations alone would carry in the same solid fully disordered, at high temperature, and isn't the crystal's.", "An elastically stable crystal can still have unstable vibrations.", "The values leave out spin–orbit coupling."], "values": {"bulk_modulus_GPa": 186, "shear_modulus_GPa": 89.3, "young_modulus_GPa": 231, "poisson_ratio": 0.29, "elastically_stable": true, "elastic_constants_GPa": {"C11": 440, "C12": 18.8, "C13": 137, "C22": 320, "C23": 126, "C33": 385, "C44": 77.5, "C55": 107, "C66": 36.4}, "density_g_per_cm3": 6.8, "hydrostatic_bulk_modulus_GPa": 182, "bulk_modulus_bounds_GPa": [182, 190], "shear_modulus_bounds_GPa": [76.8, 102], "universal_anisotropy_index": 1.7, "bulk_over_shear_modulus": 2.08, "young_moduli_along_x_y_z_GPa": [389, 277, 297], "linear_compressibilities_along_x_y_z_per_TPa": [1.82, 2.58, 1.1], "longitudinal_sound_speed_km_per_s": 6.69, "transverse_sound_speed_km_per_s": 3.62, "mean_sound_speed_km_per_s": 4.04, "debye_temperature_K": 521, "minimum_lattice_thermal_conductivity_W_per_m_K": 1.5}, "structure": {"cell": {"a": 6.67, "b": 6.898, "c": 6.452}, "sites": [["Bi", "2a", 0, 0, 0], ["Sc", "4l", 0, 0.5, 0.2584], ["Ta", "2d", 0, 0, 0.5], ["O", "4g", 0.3051, 0, 0], ["O", "4h", 0.2951, 0, 0.5], ["O", "8n", 0, 0.1911, 0.2641]], "relaxed_in": "r²SCAN", "starting_structure": "a calculated one from the Alexandria database"}, "ground_state": {"method": "r²SCAN", "program": "dft", "energy_above_hull_meV_per_atom": 59, "magnetic_order": "none"}, "notes_on_the_results": {"notes": ["The remaining notes are on the crystal's structure and ground state.", "At its size, the gap in r²SCAN is typically 20 to 40% too narrow, by our tests, and can be under half the real one."]}, "run_times": {"this_property": ["r²SCAN relaxation in a fixed cell for the elastic constants, 7 runs (12 atoms, 360 k-points): from 12 s (1 step) to 35 s (5 steps) on 16 vCPUs (Intel Xeon), summing to 3.1 min."]}}